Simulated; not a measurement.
{"formula": "YAl3(BO3)4", "space_group": "R32", "property": "relaxed structure and ground state", "method": {"name": "vdW-DF3-opt2", "program": "VASP 6.6.1", "in_general": "The crystal is relaxed with density functional theory in VASP, a plane-wave PAW code, using vdW-DF3-opt2, a nonlocal van der Waals functional, with spin. DFT starts from a learned potential's guess (PET-MAD or PET-OMat) where that lies near the starting structure, and from the starting structure too where the guess goes far. A few collinear magnetic orders are tried wherever a moment survives, and the relaxation keeps the starting symmetry unless such an order lowers it. All this is at 0 K, for perfectly ordered crystals, without zero-point energy, spin–orbit coupling or a Hubbard U. VASP gives the energies, forces and stresses, and our own optimiser moves the atoms and the cell, with the stress corrected for the finite cutoff."}, "structure": {"cell": {"a": 9.324, "c": 7.229}, "sites": [["Y", "3a", 0, 0, 0], ["Al", "9d", 0.4447, 0, 0], ["B", "3b", 0, 0, 0.5], ["B", "9e", 0.5566, 0, 0.5], ["O", "9e", 0.1488, 0, 0.5], ["O", "9e", 0.4082, 0, 0.5], ["O", "18f", 0.0327, 0.8164, 0.1876]], "relaxed_in": "vdW-DF3-opt2", "starting_structure": "a calculated one from the Materials Project", "before_relaxation": {"space_group": "R32", "cell": {"a": 9.365, "c": 7.312}, "sites": [["Y", "3a", 0, 0, 0], ["Al", "9d", 0.4448, 0, 0], ["B", "3b", 0, 0, 0.5], ["B", "9e", 0.5565, 0, 0.5], ["O", "9e", 0.1486, 0, 0.5], ["O", "9e", 0.4082, 0, 0.5], ["O", "18f", 0.0324, 0.8159, 0.1882]]}}, "values": {"volume_Å3_per_atom": 9.07, "density_g_per_cm3": 3.71, "formation_energy_eV_per_atom": -3.038, "band_gap_eV": 5.42, "least_direct_gap_eV": 5.49, "magnetic_order": "none"}, "notes_on_the_results": {"notes": ["Relaxed YAl₃(BO₃)₄: space group R32, 20 atoms in the primitive cell, 9.07 Å³ per atom, 3.71 g/cm³", "Neighbours: Y has 6 O at 2.32 Å [distorted YO₆ trigonal prism; 6 more O at 3.07 Å]. Al has 6 O (2 at 1.87, 2 at 1.92 and 2 at 1.93 Å) [AlO₆ octahedron, angles 78 to 99°]. B1 and B2 have 3 O at 1.37 to 1.39 Å. O1 and O2 have 1 B at 1.38 to 1.39 Å and 2 Al at 1.92 to 1.93 Å. O3 has 1 B at 1.37 Å, 1 Al at 1.87 Å (B–O–Al 134°) and 1 Y at 2.32 Å. The shortest Al–Al distance is 3.01 Å and Y–Al 3.65 Å.", "Formation energy: −3.038 eV per atom, from hcp Y (space group P6_3/mmc), fcc Al (space group Fm-3m), α-rhombohedral B (space group R-3m) and O₂ molecules.", "Magnetism: no moments survive from a start with parallel spins.", "Band gap (vdW-DF3-opt2): 5.42 eV, indirect, from the zone-boundary point k = (0, 1, 0.5) to a point near k = (0.03, 0, 0.58). The least direct gap is 5.49 eV, at a point near k = (0.14, 0, 0.57). Here k is in the reciprocal axes of the conventional cell."]}, "run_times": {"this_calculation": ["VASP, vdW-DF3-opt2 single point, 2 runs (20 atoms): 38 s (5×5×5 k-mesh) and 40 s (3×3×3 k-mesh, spin-polarised, light settings) on 32 vCPUs.", "The learned potential PET-OMat, finite-difference Hessian to precondition DFT's relaxation (20 atoms): 9 s on 4 vCPUs (Intel Xeon).", "VASP, vdW-DF3-opt2 relaxation (20 atoms, 3×3×3 k-mesh, 3 steps): 49 s on 32 vCPUs (AMD EPYC).", "VASP, vdW-DF3-opt2 single point with band energies (20 atoms, 4×4×4 k-mesh, bands at 134 k-points): 68 s on 32 vCPUs (AMD EPYC).", "Together these used 1.7 vCPU-hours."]}}